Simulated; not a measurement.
{"property": "hyperfine couplings of a paramagnetic defect, as ESR and ENDOR would see them", "host": "zinc-blende GaAs", "formula": "GaAs", "defect": "an interstitial Rh", "symbol": "Rh_i", "charge": 0, "spin_S": "1/2", "method": "Every coupling is calculated by DFT, and not measured, in the plane-wave PAW program VASP 6.6.1 (a patched build), with the tensors as in Szász, Hornos, Marsman and Gali (Phys. Rev. B 88, 075202). Each is under its method's name: the screened hybrid HSE06; DD-PBE0, an unscreened hybrid with a share of 1/ε∞ = 0.086 of exact exchange (with ε∞ from r²SCAN in our DFT code); the meta-GGA r²SCAN; or the GGA PBEsol. With less exact exchange a trapped carrier tends to spread further. The cell has 216 sites, on r²SCAN's lattice from our DFT code, with one mean-value k-point, a cutoff of 400 eV and the PAW files As_GW, Ga_GW and Rh_sv_GW. The starting structure and the spin came from an earlier search over sites, shapes and spins, in r²SCAN and HSE06 in our DFT code. HSE06 relaxed it at that spin, aiming at forces under 0.05 eV/Å. Each method was then made self-consistent at that one structure and spin, from HSE06's orbitals. To show the one k-point's error, which is probably smaller in the hybrids, PBEsol was also run on a 2×2×2 Monkhorst–Pack mesh. The contact term includes VASP's perturbative term for the core's polarisation at Rh, which VASP finds with a GGA's potential in every method. It leaves out the frozen core's polarisation at As and Ga. No quadrupole coupling is given for Ga, as the field gradient there depends too much on the PAW file or on spin–orbit coupling. The calculation is scalar-relativistic, with no spin–orbit coupling, and so has no g shift and no orbital term. It has no vibrations either. Nuclear spins, moments and abundances are from EasySpin's table, after Stone (IAEA INDC(NDS)-0658 and 0650).", "lab_check": "For transition-metal guests' own nuclei, the method missed its check against 28 measured couplings: HSE06's median error in a coupling's size was 39%, with 8 within 30%. DD-PBE0's was 39%, r²SCAN's 51% and PBEsol's 48%. Even the 16 d³ and d⁵ ions of V to Fe, which have little orbital moment, were all too small in size in HSE06, by 30 to 57%. The 5 d⁷ and d⁸ ions of Co, Ni and Cu, whose orbital term is left out, were all too large, by 15 to 216%. For nuclei other than transition-metal guests' own, the method passed its check against 73 measured couplings of 45 centres: HSE06's median error in a coupling's size was 7%, with 65 within 30%. DD-PBE0's was 7%, r²SCAN's 10% and PBEsol's 19%. HSE06's median error in 16 measured quadrupole couplings' sizes was 8%, and 58 of 71 centres had the point group of their source's model. Signs weren't checked, and many of the measured values were read from abstracts or from others' tables. Another 8 measured centres have no finished calculation.", "known_error": "In tests in HSE06 on a few centres, the largest coupling of the atom with the most spin changed by up to 7% in a cell twice as large (5 centres, in SiC, AlN, Si₃N₄ and HfO₂), by up to 3% with a higher cutoff and finer grids (9 centres), and by under 1% when relaxed further (10). In the first two of those tests, weaker couplings changed by up to 11% and 6%. All of those were at the Γ point. For five more centres in smaller cells of InGaZnO₄, In₂O₃ and ZnO, three of them at a mean-value point, the higher cutoff and finer grids changed none by over 4%. In narrower gaps the spin reaches further, and the errors are larger: for Se⁺ in Si, in PBEsol, 512 sites on a mesh changed the nearest Si's coupling by about 20%, and a weaker one by over a factor of two. Each PAW file was tested on a few small radicals or free ions, against all-electron X2C in PySCF in the same functional, with the coupling's operator by our own code. Each isotope below has VASP's error in a for the worst test with s-like spin, and for the worst with pure p or d spin, whose a comes from polarisation alone, where there was such a test. Those errors are percentages of the all-electron HSE06 value, and a positive one lies on the side away from zero. With p or d spin, much of r²SCAN's and PBEsol's difference from HSE06 in a is this error in the core's treatment, so b and the atoms' spins compare the functionals more fairly. The field gradients weren't tested in that way. Quadrupole couplings of B, Zn, Ga, Ge and In may be somewhat off. Searching 47 defects again, with three times the random moves, found a state that was over 0.1 eV lower at 5 of their 154 stable charges (3%), all in oxides.", "definitions": "Couplings are for H = S·A·I, with the state's whole spin S, and include the sign of the isotope's magnetic moment. The isotropic part a is the contact term. The axial part b is half of the dipolar principal value of largest size, so an axial tensor has a + 2b along its axis and a − b across it. At g = 2, 28.0 MHz splits a line by 1 mT. Vzz is the electric field gradient's principal value of largest size, and η is |Vxx − Vyy|/|Vzz|. In the methods other than HSE06, b and Vzz are from the principal values whose axes lie nearest to HSE06's. An atom's spin is the net spin, in electrons, of all the space that is nearer to it than to any other atom, so a vacancy's is shared among its neighbours. The parts by angular momentum are those within its PAW sphere, which misses much of a diffuse orbital and can take in some of a neighbour's. Places are in Å from the defect's middle. They and the axes are in the Cartesian frame of the primitive cell below. A small v is a vacancy.", "notes": ["Spin lies in the d shell of Rh. Except in high-spin d⁵ and octahedral d³, the missing orbital term can change its couplings by up to a factor of three, or even their sign."], "structure_in_HSE06": {"in_words": "One Rh lies between the sites, with 4 Ga at 2.49 to 2.61 Å and 6 As at 2.72 to 3.18 Å.", "atoms_as_element_x_y_z_spin": ["Rh 0.00 0.00 0.00 0.72", "Ga -1.46 -1.34 1.50 0.01", "Ga 1.50 -1.34 -1.47 0.01", "Ga -1.37 1.70 -1.37 0.00", "Ga 1.40 1.69 1.40 0.00", "As 0.02 -2.72 0.02 -0.01", "As -2.80 0.20 0.03 0.02", "As 0.04 0.20 -2.80 0.02", "As 0.00 0.20 2.84 0.02", "As 2.84 0.20 -0.01 0.02", "As 0.02 3.18 0.02 -0.01"]}, "spin_on_all_atoms_by_element": {"HSE06": {"As": 0.15, "Ga": 0.13, "Rh": 0.72}, "DD-PBE0": {"As": 0.22, "Ga": 0.16, "Rh": 0.62}, "r²SCAN": {"As": 0.19, "Ga": 0.15, "Rh": 0.66}, "PBEsol": {"As": 0.28, "Ga": 0.19, "Rh": 0.54}, "PBEsol on the mesh": {"As": 0.28, "Ga": 0.19, "Rh": 0.54}}, "isotopes": {"¹⁰³Rh": {"I": "1/2", "γ/2π_MHz/T": -1.348, "natural_abundance_percent": 100.0, "tests_on_radicals": {"with pure d spin": {"all_electron_a_in_HSE06_MHz": 95.3, "VASP's_error_percent": {"HSE06": 2, "r²SCAN": 7, "PBEsol": 1}}}}, "⁷⁵As": {"I": "3/2", "γ/2π_MHz/T": 7.315, "Q_barn": 0.314, "natural_abundance_percent": 100.0, "tests_on_radicals": {"with s-like spin": {"all_electron_a_in_HSE06_MHz": 1127, "VASP's_error_percent": {"HSE06": 2, "r²SCAN": -3, "PBEsol": 3}}, "with pure p spin": {"all_electron_a_in_HSE06_MHz": -25.0, "VASP's_error_percent": {"HSE06": 43, "r²SCAN": 218, "PBEsol": -30}}, "VASP's_error_in_b_in_HSE06_percent": 1}}, "⁶⁹Ga": {"I": "3/2", "γ/2π_MHz/T": 10.248, "Q_barn": 0.171, "natural_abundance_percent": 60.108, "tests_on_radicals": {"with s-like spin": {"all_electron_a_in_HSE06_MHz": 1783, "VASP's_error_percent": {"HSE06": 1, "r²SCAN": -4, "PBEsol": 1}}, "with pure p spin": {"all_electron_a_in_HSE06_MHz": -310, "VASP's_error_percent": {"HSE06": 6, "r²SCAN": 39, "PBEsol": 2}}, "VASP's_error_in_b_in_HSE06_percent": 3}}}, "about_the_shells": "No symmetry was imposed on the runs. The approximate point group has those of the crystal's operations that keep the nearby atoms within 0.07 Å (0.2 Å in a flexible network, if its bonds match), and the main spins and their couplings within 15%, in HSE06 or on a mesh if one was run. Spins and tensors are averaged over it, since the supercell and its k-point often have less symmetry than the defect. Where they split like nuclei by more than that, the group found is too low. A shell is the nuclei of one element that lie about as far from the defect's middle and whose principal values match within about 5% of the largest, by symmetry or by chance. Its values are their mean, and its place, neighbours and axis are those of one of them. Only the defect's own atoms, those with the most spin and the most strongly coupled are given, and none that lies nearly as close to the defect's image in the next cell. The values are for one frozen structure, whose spin can be gathered on fewer atoms than ESR finds. A real centre that hops or tunnels between like distortions shows their average, and one on another of the host's sites may differ.", "approximate_point_group": "C2v", "shells": [{"nucleus": "¹⁰³Rh", "count": 1, "role": "the defect's own and the one with the most spin in HSE06", "place_Å": "0.00 0.00 0.00", "neighbours": "4 Ga at 2.49 to 2.61 Å and 5 As at 2.72 to 2.85 Å", "spin_on_each_atom": {"HSE06": 0.72, "DD-PBE0": 0.621, "r²SCAN": 0.658, "PBEsol": 0.536, "PBEsol on the mesh": 0.536}, "spin_in_its_sphere_in_HSE06": {"s": 0.001, "p": -0.001, "d": 0.696}, "isotropic_a_MHz": {"HSE06": 51.1, "DD-PBE0": 36.9, "r²SCAN": 58.3, "PBEsol": 23.7, "PBEsol on the mesh": 23.7}, "core's_part_of_a_in_HSE06_MHz": 13.4, "axial_b_MHz": {"HSE06": 20.3, "DD-PBE0": 18.0, "r²SCAN": 17.0, "PBEsol": 15.9, "PBEsol on the mesh": 15.9}, "principal_values_in_HSE06_MHz": [91.7, 31.2, 30.5], "axis_of_b_in_HSE06": "0.00 1.00 0.00"}, {"nucleus": "⁷⁵As", "count": 4, "place_Å": "0.04 0.20 -2.80", "from_the_nearest_atom_with_the_most_spin_Å": 2.81, "neighbours": "4 Ga at 2.46 to 2.51 Å and 1 Rh at 2.81 Å", "spin_on_each_atom": {"HSE06": 0.024, "DD-PBE0": 0.033, "r²SCAN": 0.03, "PBEsol": 0.038, "PBEsol on the mesh": 0.039}, "spin_in_its_sphere_in_HSE06": {"s": 0.006, "p": 0.009, "d": 0.002}, "isotropic_a_MHz": {"HSE06": 136, "DD-PBE0": 130, "r²SCAN": 138, "PBEsol": 125, "PBEsol on the mesh": 125}, "axial_b_MHz": {"HSE06": 8.38, "DD-PBE0": 11.2, "r²SCAN": 10.7, "PBEsol": 12.7, "PBEsol on the mesh": 12.7}, "principal_values_in_HSE06_MHz": [153, 128, 128], "axis_of_b_in_HSE06": "0.08 -0.12 0.99", "quadrupole_coupling_eQVzz/h_MHz": {"HSE06": 49.3, "DD-PBE0": 55.3, "r²SCAN": 52.5, "PBEsol": 58.4, "PBEsol on the mesh": 58.5}, "η_in_HSE06": 0.75}, {"nucleus": "⁶⁹Ga", "count": 4, "place_Å": "-4.21 1.64 1.44", "from_the_nearest_atom_with_the_most_spin_Å": 4.74, "neighbours": "4 As at 2.45 to 2.46 Å", "spin_on_each_atom": {"HSE06": 0.014, "DD-PBE0": 0.016, "r²SCAN": 0.016, "PBEsol": 0.016, "PBEsol on the mesh": 0.016}, "spin_in_its_sphere_in_HSE06": {"s": 0.004, "p": 0.009, "d": 0.001}, "isotropic_a_MHz": {"HSE06": 55.5, "DD-PBE0": 57.3, "r²SCAN": 57.7, "PBEsol": 58.6, "PBEsol on the mesh": 63.2}, "axial_b_MHz": {"HSE06": 3.94, "DD-PBE0": 4.3, "r²SCAN": 4.55, "PBEsol": 4.35, "PBEsol on the mesh": 4.08}, "principal_values_in_HSE06_MHz": [63.4, 51.8, 51.3], "axis_of_b_in_HSE06": "-0.44 0.63 0.64"}, {"nucleus": "⁶⁹Ga", "count": 4, "place_Å": "4.25 -1.21 1.43", "from_the_nearest_atom_with_the_most_spin_Å": 4.65, "neighbours": "4 As at 2.45 to 2.46 Å", "spin_on_each_atom": {"HSE06": 0.01, "DD-PBE0": 0.011, "r²SCAN": 0.011, "PBEsol": 0.012, "PBEsol on the mesh": 0.012}, "spin_in_its_sphere_in_HSE06": {"s": 0.003, "p": 0.005, "d": 0.001}, "isotropic_a_MHz": {"HSE06": 43.8, "DD-PBE0": 47.5, "r²SCAN": 47.2, "PBEsol": 50.2, "PBEsol on the mesh": 46.3}, "axial_b_MHz": {"HSE06": 2.44, "DD-PBE0": 2.65, "r²SCAN": 2.75, "PBEsol": 2.6, "PBEsol on the mesh": 2.78}, "principal_values_in_HSE06_MHz": [48.7, 41.6, 41.1], "axis_of_b_in_HSE06": "-0.36 0.71 -0.61"}, {"nucleus": "⁷⁵As", "count": 1, "place_Å": "0.02 3.18 0.02", "from_the_nearest_atom_with_the_most_spin_Å": 3.18, "neighbours": "4 Ga at 2.44 to 2.46 Å", "spin_on_each_atom": {"HSE06": -0.007, "DD-PBE0": -0.006, "r²SCAN": -0.008, "PBEsol": -0.004, "PBEsol on the mesh": -0.004}, "spin_in_its_sphere_in_HSE06": {"s": -0.002, "p": -0.002}, "isotropic_a_MHz": {"HSE06": -41.5, "DD-PBE0": -35.8, "r²SCAN": -53.9, "PBEsol": -28.3, "PBEsol on the mesh": -28.3}, "axial_b_MHz": {"HSE06": -1.22, "DD-PBE0": -1.05, "r²SCAN": -1.51, "PBEsol": -0.89, "PBEsol on the mesh": -0.84}, "principal_values_in_HSE06_MHz": [-43.9, -40.6, -39.9], "axis_of_b_in_HSE06": "0.71 0.00 0.71", "quadrupole_coupling_eQVzz/h_MHz": {"HSE06": 18.8, "DD-PBE0": 20.7, "r²SCAN": 19.6, "PBEsol": 22.0, "PBEsol on the mesh": 22.1}, "η_in_HSE06": 0.36}, {"nucleus": "⁶⁹Ga", "count": 2, "place_Å": "1.50 -1.34 -1.47", "from_the_nearest_atom_with_the_most_spin_Å": 2.49, "neighbours": "4 As at 2.40 to 2.51 Å and 1 Rh at 2.49 Å", "spin_on_each_atom": {"HSE06": 0.006, "DD-PBE0": 0.008, "r²SCAN": 0.007, "PBEsol": 0.009, "PBEsol on the mesh": 0.01}, "spin_in_its_sphere_in_HSE06": {"s": -0.001, "p": 0.006, "d": -0.001}, "isotropic_a_MHz": {"HSE06": -22.5, "DD-PBE0": -20.6, "r²SCAN": -15.4, "PBEsol": -17.6, "PBEsol on the mesh": -16.8}, "axial_b_MHz": {"HSE06": 4.27, "DD-PBE0": 4.56, "r²SCAN": 4.85, "PBEsol": 4.45, "PBEsol on the mesh": 4.81}, "principal_values_in_HSE06_MHz": [-27.9, -25.7, -14.0], "axis_of_b_in_HSE06": "0.71 0.00 0.71"}, {"nucleus": "⁶⁹Ga", "count": 2, "place_Å": "1.46 4.53 -1.41", "from_the_nearest_atom_with_the_most_spin_Å": 4.97, "neighbours": "4 As at 2.44 to 2.46 Å", "spin_on_each_atom": {"HSE06": -0.003, "DD-PBE0": -0.002, "r²SCAN": -0.003, "PBEsol": -0.002, "PBEsol on the mesh": -0.002}, "spin_in_its_sphere_in_HSE06": {"s": -0.001, "p": -0.001}, "isotropic_a_MHz": {"HSE06": -13.8, "DD-PBE0": -13.5, "r²SCAN": -20.1, "PBEsol": -11.8, "PBEsol on the mesh": -11.5}, "axial_b_MHz": {"HSE06": -0.56, "DD-PBE0": -0.47, "r²SCAN": -0.71, "PBEsol": -0.35, "PBEsol on the mesh": -0.37}, "principal_values_in_HSE06_MHz": [-14.9, -13.3, -13.1], "axis_of_b_in_HSE06": "-0.70 -0.12 0.70"}, {"nucleus": "⁷⁵As", "count": 4, "caution": "Some of these results are doubtful; see the notes after them.", "place_Å": "-2.81 0.21 -5.65", "from_the_nearest_atom_with_the_most_spin_Å": 6.31, "neighbours": "4 Ga at 2.45 to 2.46 Å", "spin_on_each_atom": {"HSE06": 0.004, "DD-PBE0": 0.005, "r²SCAN": 0.005, "PBEsol": 0.005, "PBEsol on the mesh": 0.006}, "spin_in_its_sphere_in_HSE06": {"p": 0.002}, "isotropic_a_MHz": {"HSE06": 11.3, "DD-PBE0": 13.0, "r²SCAN": 13.5, "PBEsol": 14.9, "PBEsol on the mesh": 12.0}, "axial_b_MHz": {"HSE06": 1.18, "DD-PBE0": 1.48, "r²SCAN": 1.5, "PBEsol": 1.65, "PBEsol on the mesh": 2.21}, "principal_values_in_HSE06_MHz": [13.7, 10.3, 10.0], "axis_of_b_in_HSE06": "0.57 -0.53 0.63", "quadrupole_coupling_eQVzz/h_MHz": {"HSE06": 3.88, "DD-PBE0": 4.86, "r²SCAN": 4.51, "PBEsol": 5.72, "PBEsol on the mesh": 2.4}, "η_in_HSE06": 0.72, "notes_on_the_results": {"caution": ["Between the one k-point and the mesh, PBEsol differs by over a third in this shell's quadrupole coupling, so every method is rough there."]}}], "agreement_between_methods": {"about": "Each is against HSE06. The overlap is 1 − Σ|s − s′|/Σ(|s| + |s′|) over all atoms, and is 1 where their spins are the same. The counts and the mean are over the shells above that have a principal value of 5 MHz or more in HSE06, and the mean is of the changes' sizes, in the principal value whose axis lies nearest to that of HSE06's largest.", "DD-PBE0": {"overlap_of_the_atoms'_spins": 0.91, "shells_with_the_same_sign_of_a": "8 of 8", "same_strongest_shell": true, "mean_change_in_the_largest_principal_value_percent": 9}, "r²SCAN": {"overlap_of_the_atoms'_spins": 0.94, "shells_with_the_same_sign_of_a": "8 of 8", "same_strongest_shell": true, "mean_change_in_the_largest_principal_value_percent": 17}, "PBEsol": {"overlap_of_the_atoms'_spins": 0.82, "shells_with_the_same_sign_of_a": "8 of 8", "same_strongest_shell": true, "mean_change_in_the_largest_principal_value_percent": 20}}, "host_crystal": {"space_group": "F-43m", "primitive_cell_Å": ["2.8340 -2.8341 0.0000", "-2.8340 0.0000 -2.8340", "2.8340 2.8341 0.0000"], "supercell_matrix": [[3, 6, 3], [3, 0, 3], [3, 0, -3]], "nearest_image_Å": 17}, "run_times": ["a rough start in PBEsol or PBEsol+U, an HSE06 relaxation, and the couplings in HSE06 and then in the three other methods, and in PBEsol on a mesh, in VASP (217 atoms): 22,938 s on 32 vCPUs (AMD EPYC)."]}